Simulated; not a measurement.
{"material": "amorphous SiO₂/largely crystalline HfO₂ with an oxide layer of 75% Ti and 25% Eu", "family": "dipole layers between amorphous silica and largely crystalline hafnia", "design": {"dopant": "Eu", "codopant": "Ti", "share": 75}, "added_cations_1e14_per_cm2": {"Eu": 1.81, "Ti": 5.44}, "method": "Learned potentials made this structure. NEP89 quenched the two films, and PET-MAD relaxed them, and then, with every mass set to 25 u, melted the middle of the stack at 5000 K, held it at 3200 K for 4.5 ps, cooled it to 1400 K in 9 ps and then to 100 K, and relaxed it. r²SCAN in VASP at 420 eV (PAW, Γ point, dipole correction) then relaxed it for up to 12 steps, towards 0.12 eV/Å. Atoms tagged 0 stayed where the potentials put them, and those tagged 2 moved as one body. A threshold shift is the vacuum step of a blank, which is the same stack with a layer of HfO₂, less this stack's. The learned potential is poor for open 4f shells, so it melted Y in place of Eu, and only the DFT relaxation tells the two apart. There Eu is trivalent, with its 4f electrons held in the core, so their levels are left out of the gap. Our DFT code has no PAW file of Eu, Gd or Yb with 4f in the core, so VASP calculated these cells. The undoped ones are our DFT code's.", "check_against_measurements": "This method missed its check: for six elements, differences between mean shifts were 0.32 V off, where 0.25 was allowed and predicting no change gives 0.44. That supports a large change's direction, and not its size. The other quantities are unchecked. No measured shift was compared for Eu. Measured with Ti alone, in other stacks: about +0.25 V for 1 nm of its oxide (Maeng et al., Applied Physics Letters 96, 082905, 2010).", "limits": "There is no silicon channel, gate metal or fixed charge, and the layer was put at the interface by hand. The potentials have no explicit long-range electrostatics. PET-MAD's energies favour large dipoles more than r²SCAN's do, so it probably exaggerates differences between layers. The slab's free faces can set its gap. The melt's height is fixed by an assumed volume for each oxide, which the added thickness mostly repeats.", "note": "This is one small glass. Its step scatters from glass to glass by 0.6 to 1.2 V, depending on the layer, so only the mean of many is a prediction. A state's shares are of its weight inside VASP's PAW spheres, and another division would give other shares.", "zero_of_the_shifts": "The blank only adds HfO₂ to HfO₂, which should shift nothing, yet its vacuum step lies 0.26 ± 0.05 V from that of the stack with no layer, for an unknown cause. So the zero of these shifts is unsure by about that much, and those from the blank were mostly more negative than the measured ones. This layer's mean shift is negative from the blank and positive from the stack with no layer, so the calculation doesn't show which way it moves a threshold.", "threshold_shift_of_all_cells_V": {"mean": -0.197, "standard_error": 0.057, "cells": 125, "mean_from_the_stack_with_no_layer": 0.061}, "r2SCAN": {"vacuum_step_hafnia_less_silica_eV": 0.089, "slab_gap_eV": 2.877, "highest_filled_state_shares": {"O": 0.95, "Si": 0.0, "Hf": 0.05, "Ti": 0.0, "Eu": 0.0}, "lowest_empty_state_shares": {"O": 0.08, "Si": 0.01, "Hf": 0.01, "Ti": 0.89, "Eu": 0.01}, "threshold_shift_V": -1.039, "largest_force_left_eV_per_angstrom": 0.974, "dopants": {"Eu": {"effective_coordination_number": 6.0, "oxygen_bond_angstrom": 2.324, "share_of_its_oxygens_on_Si": 0.25, "share_of_its_oxygens_on_Hf": 0.58}, "Ti": {"effective_coordination_number": 4.23, "oxygen_bond_angstrom": 1.854, "share_of_its_oxygens_on_Si": 0.43, "share_of_its_oxygens_on_Hf": 0.38}}, "Si_O_Si_bridges": 44, "oxygens_on_one_Si": 9, "O_O_bonds": 0}, "structure_from_the_learned_potentials": {"cell_angstrom": [10.5, 10.5, 29.0], "elements": "O O O O Si O O Si O O O Si O O Si O O Si O O O O O O O O O O Si O Si O Si O O Si O Si O O O O Si O Si O O Si O O Si Si Si O O Si O O O O O Si Si O Si Si O Si Si Si O O O O O O O O O O Hf Hf Hf Hf Hf O Hf O O Hf Hf O O O O O O O O Hf O O O Hf Hf O Hf O O Hf Hf O Hf O O Hf O O O O O O Hf O O Hf Hf Hf O O Hf Hf Hf O Hf O O O O O O O O O O Ti O O O O Eu O O Ti Eu O O O Ti O O Ti Ti O Ti O O", "tags": "01000010101100001000110010110110011101110110101010101000111111100011011021212121222121112212122222112212122111122221211112211211211122221111122111111111111111111111111", "positions_angstrom": [[1.927, 1.31, 7.708], [4.454, 9.424, 14.774], [3.949, 4.829, 5.936], [0.362, 1.265, 5.587], [1.901, 1.433, 6.075], [4.692, 8.739, 5.452], [6.491, 5.025, 12.95], [2.369, 4.428, 6.066], [10.033, 1.527, 11.592], [0.579, 6.617, 7.51], [0.859, 6.516, 11.998], [5.104, 5.8, 13.234], [9.398, 4.539, 7.287], [5.057, 4.369, 8.137], [8.849, 8.543, 6.132], [2.846, 0.21, 5.56], [0.371, 9.115, 11.898], [0.757, 1.27, 8.824], [10.086, 7.746, 5.411], [2.122, 8.178, 5.931], [7.622, 1.762, 14.242], [8.711, 5.761, 11.653], [7.41, 8.107, 5.499], [7.438, 3.297, 8.513], [5.325, 2.629, 10.047], [5.612, 6.641, 6.746], [4.851, 8.053, 9.761], [2.795, 8.26, 11.403], [5.364, 5.053, 6.706], [7.599, 5.28, 18.088], [3.064, 1.411, 12.784], [6.166, 9.104, 7.57], [8.04, 3.655, 7.036], [0.193, 4.192, 11.862], [0.097, 5.052, 9.602], [9.242, 8.395, 9.249], [9.86, 1.13, 8.019], [10.076, 10.326, 11.2], [3.954, 0.95, 11.527], [0.935, 2.611, 9.729], [2.357, 2.89, 5.513], [6.982, 9.211, 14.423], [7.453, 4.762, 11.675], [6.804, 4.389, 6.225], [0.649, 2.74, 11.313], [1.598, 4.3, 7.522], [5.273, 8.792, 12.313], [5.981, 8.136, 6.263], [6.58, 0.937, 11.626], [1.528, 5.65, 5.312], [5.298, 1.139, 10.669], [9.491, 1.085, 6.432], [6.086, 3.802, 9.265], [8.904, 10.156, 5.98], [3.611, 9.394, 7.758], [0.962, 7.053, 5.993], [3.993, 2.093, 13.943], [9.834, 7.252, 10.08], [8.902, 9.708, 10.071], [0.72, 0.067, 9.918], [6.569, 4.938, 10.315], [5.576, 8.628, 13.924], [4.358, 7.885, 11.305], [8.875, 8.168, 7.706], [4.966, 9.235, 8.649], [0.256, 5.11, 8.025], [4.512, 6.352, 11.819], [10.231, 5.762, 11.034], [3.306, 9.262, 6.159], [1.455, 8.022, 12.293], [5.279, 0.094, 9.451], [8.444, 2.309, 6.212], [2.371, 6.553, 23.626], [2.394, 0.143, 19.93], [2.366, 1.304, 23.629], [0.554, 10.48, 18.056], [5.868, 8.993, 23.685], [7.535, 8.131, 18.02], [4.116, 1.344, 21.675], [9.368, 7.966, 19.851], [9.369, 5.182, 22.155], [4.119, 2.597, 23.259], [0.62, 7.846, 23.257], [9.327, 4.14, 18.199], [7.617, 7.846, 23.256], [2.362, 5.529, 19.998], [2.578, 9.526, 18.063], [9.358, 0.169, 20.019], [7.618, 1.346, 21.674], [0.619, 2.596, 23.258], [0.634, 1.461, 19.538], [2.369, 8.994, 23.688], [0.524, 2.579, 14.531], [0.62, 4.067, 21.869], [0.615, 1.345, 21.673], [2.369, 3.745, 23.686], [9.367, 6.55, 23.627], [7.616, 6.596, 21.672], [2.154, 7.963, 19.312], [0.546, 1.475, 16.086], [5.867, 6.553, 23.627], [9.369, 3.742, 23.68], [2.318, 2.628, 19.665], [2.371, 10.432, 22.16], [9.245, 9.321, 18.38], [5.868, 1.304, 23.629], [5.868, 5.182, 22.156], [5.961, 3.72, 15.905], [0.498, 2.647, 17.705], [7.588, 6.739, 19.555], [4.123, 1.602, 19.516], [7.618, 9.319, 21.869], [5.869, 10.433, 22.159], [9.369, 8.99, 23.68], [5.869, 3.744, 23.684], [7.612, 1.52, 19.563], [4.116, 6.594, 21.67], [4.258, 8.238, 17.999], [4.267, 0.194, 18.064], [9.355, 2.685, 19.634], [5.855, 5.421, 20.0], [4.118, 4.067, 21.869], [4.118, 7.844, 23.257], [10.385, 7.791, 17.51], [2.646, 3.738, 15.826], [7.619, 2.597, 23.257], [5.897, 9.338, 18.51], [5.824, 4.147, 18.318], [4.119, 9.317, 21.87], [2.111, 8.441, 16.302], [0.54, 6.719, 19.495], [4.061, 6.813, 19.497], [9.37, 10.432, 22.157], [0.622, 9.318, 21.87], [2.369, 5.182, 22.157], [7.618, 4.069, 21.868], [5.886, 0.188, 20.058], [5.917, 2.724, 19.797], [4.263, 2.866, 17.875], [5.855, 7.93, 19.933], [7.492, 2.684, 17.772], [9.369, 1.3, 23.63], [0.618, 6.593, 21.672], [7.593, 0.095, 18.118], [5.422, 7.038, 14.224], [8.006, 1.597, 12.5], [9.689, 8.42, 14.774], [9.351, 0.413, 15.8], [2.255, 0.414, 16.067], [9.312, 5.411, 19.992], [2.409, 4.154, 18.098], [2.256, 0.164, 13.372], [2.023, 2.548, 12.196], [0.522, 7.547, 15.765], [1.388, 4.41, 13.969], [1.805, 8.093, 13.877], [3.99, 4.818, 13.9], [8.901, 10.334, 12.61], [8.695, 9.828, 14.435], [8.977, 3.808, 16.062], [4.253, 5.467, 18.015], [4.24, 3.418, 15.169], [7.606, 2.792, 15.892], [7.991, 3.256, 11.784], [2.677, 9.571, 14.834], [0.485, 5.276, 18.079], [0.627, 5.891, 15.267]]}, "structure_after_r2SCAN": {"cell_angstrom": [10.5, 10.5, 29.0], "elements": "O O O O Si O O Si O O O Si O O Si O O Si O O O O O O O O O O Si O Si O Si O O Si O Si O O O O Si O Si O O Si O O Si Si Si O O Si O O O O O Si Si O Si Si O Si Si Si O O O O O O O O O O Hf Hf Hf Hf Hf O Hf O O Hf Hf O O O O O O O O Hf O O O Hf Hf O Hf O O Hf Hf O Hf O O Hf O O O O O O Hf O O Hf Hf Hf O O Hf Hf Hf O Hf O O O O O O O O O O Ti O O O O Eu O O Ti Eu O O O Ti O O Ti Ti O Ti O O", "tags": "01000010101100001000110010110110011101110110101010101000111111100011011021212121222121112212122222112212122111122221211112211211211122221111122111111111111111111111111", "positions_angstrom": [[1.927, 1.31, 7.708], [4.312, 9.426, 14.713], [3.949, 4.829, 5.936], [0.362, 1.265, 5.587], [1.901, 1.433, 6.075], [4.692, 8.739, 5.452], [6.235, 4.942, 12.918], [2.369, 4.428, 6.066], [9.909, 1.508, 11.463], [0.579, 6.617, 7.51], [0.693, 6.44, 11.962], [4.796, 5.666, 13.23], [9.398, 4.539, 7.287], [5.057, 4.369, 8.137], [8.849, 8.543, 6.132], [2.846, 0.21, 5.56], [0.23, 9.017, 11.751], [0.757, 1.27, 8.824], [10.086, 7.746, 5.411], [2.122, 8.178, 5.931], [7.425, 1.912, 14.214], [8.567, 5.697, 11.769], [7.41, 8.107, 5.499], [7.438, 3.297, 8.513], [5.384, 2.613, 10.04], [5.612, 6.641, 6.746], [4.804, 7.998, 9.703], [2.619, 8.121, 11.167], [5.364, 5.053, 6.706], [7.18, 5.49, 17.727], [2.98, 1.41, 12.656], [6.166, 9.104, 7.57], [8.04, 3.655, 7.036], [-0.032, 4.131, 11.744], [0.052, 5.094, 9.587], [9.107, 8.367, 9.261], [9.86, 1.13, 8.019], [10.015, 10.32, 11.131], [3.859, 1.039, 11.372], [0.914, 2.63, 9.689], [2.357, 2.89, 5.513], [6.827, 9.016, 14.218], [7.279, 4.734, 11.699], [6.804, 4.389, 6.225], [0.53, 2.71, 11.251], [1.598, 4.3, 7.522], [5.017, 8.702, 12.244], [5.981, 8.136, 6.263], [6.51, 0.88, 11.704], [1.528, 5.65, 5.312], [5.3, 1.132, 10.667], [9.491, 1.085, 6.432], [6.088, 3.81, 9.262], [8.904, 10.156, 5.98], [3.611, 9.394, 7.758], [0.962, 7.053, 5.993], [3.932, 1.952, 13.862], [9.507, 7.16, 10.104], [8.86, 9.742, 9.987], [0.73, 0.073, 9.916], [6.509, 4.995, 10.282], [5.346, 8.523, 13.845], [4.195, 7.756, 11.201], [8.875, 8.168, 7.706], [4.966, 9.235, 8.649], [0.256, 5.11, 8.025], [4.29, 6.233, 11.772], [10.034, 5.728, 11.009], [3.306, 9.262, 6.159], [1.334, 7.947, 12.144], [5.318, 0.067, 9.462], [8.444, 2.309, 6.212], [1.957, 6.751, 23.202], [2.01, 0.347, 19.582], [1.953, 1.502, 23.205], [0.223, 10.651, 17.727], [5.455, 9.191, 23.26], [7.149, 8.329, 17.6], [3.702, 1.541, 21.25], [8.961, 8.169, 19.415], [8.956, 5.38, 21.73], [3.705, 2.795, 22.834], [0.206, 8.043, 22.832], [8.895, 4.33, 17.873], [7.204, 8.044, 22.832], [1.972, 5.703, 19.59], [2.2, 9.696, 17.801], [8.948, 0.354, 19.572], [7.204, 1.544, 21.25], [0.205, 2.793, 22.833], [0.209, 1.66, 19.143], [1.956, 9.192, 23.264], [-0.137, 2.476, 14.192], [0.207, 4.265, 21.444], [0.201, 1.543, 21.248], [1.956, 3.943, 23.262], [8.954, 6.748, 23.202], [7.202, 6.794, 21.247], [1.76, 8.136, 18.997], [0.207, 1.441, 15.765], [5.453, 6.75, 23.202], [8.955, 3.939, 23.255], [1.952, 2.784, 19.089], [1.958, 10.63, 21.735], [8.853, 9.518, 17.919], [5.455, 1.502, 23.205], [5.455, 5.38, 21.731], [5.619, 4.09, 15.626], [-0.065, 2.743, 17.28], [7.195, 6.96, 19.16], [3.736, 1.781, 19.111], [7.205, 9.517, 21.444], [5.455, 10.63, 21.734], [8.956, 9.188, 23.256], [5.456, 3.942, 23.259], [7.221, 1.706, 19.145], [3.703, 6.792, 21.245], [3.868, 8.416, 17.685], [3.874, 0.373, 17.711], [8.948, 2.877, 19.322], [5.423, 5.618, 19.582], [3.705, 4.265, 21.445], [3.705, 8.042, 22.832], [10.057, 7.939, 17.164], [2.107, 3.282, 15.484], [7.206, 2.795, 22.833], [5.513, 9.515, 18.122], [5.432, 4.398, 17.854], [3.705, 9.515, 21.446], [1.806, 8.603, 16.077], [0.129, 6.924, 19.139], [3.668, 6.965, 19.119], [8.957, 10.63, 21.732], [0.209, 9.516, 21.446], [1.956, 5.38, 21.732], [7.205, 4.266, 21.443], [5.5, 0.39, 19.647], [5.486, 2.908, 19.261], [3.965, 3.009, 17.198], [5.492, 8.125, 19.539], [7.246, 2.921, 17.349], [8.955, 1.498, 23.205], [0.204, 6.791, 21.248], [7.199, 0.299, 17.7], [5.109, 6.95, 14.171], [7.96, 1.609, 12.539], [9.516, 7.918, 14.27], [9.273, -0.07, 15.565], [1.963, 0.519, 15.74], [8.87, 5.616, 19.618], [1.926, 4.391, 17.552], [2.126, 0.126, 13.09], [1.88, 2.565, 12.186], [0.372, 7.544, 15.54], [1.027, 4.38, 13.834], [1.734, 8.07, 13.706], [3.659, 4.696, 13.869], [8.855, 10.307, 12.544], [8.594, 9.422, 14.182], [8.651, 4.324, 15.705], [3.833, 5.628, 17.602], [3.893, 3.22, 15.197], [7.285, 3.264, 15.518], [7.821, 3.223, 11.727], [2.514, 9.623, 14.62], [0.024, 5.432, 17.805], [0.986, 5.871, 15.461]]}, "run_times": ["melt and quench of 2 cells with the learned potential PET-MAD, 64 runs (167 atoms): 2,162 to 5,588 s each on 4 vCPUs (AMD EPYC, Intel Xeon).", "r²SCAN relaxation in VASP, 128 runs (167 atoms): 905 to 18,581 s each on 16 vCPUs (AMD EPYC, Intel Xeon).", "HSE06 single point in VASP, 4 runs (167 atoms): 1,545 to 2,309 s each on 16 vCPUs (AMD EPYC)."]}